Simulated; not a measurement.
{"formula": "AuIr(SO4)2", "space_group": "C2/m", "property": "refractive index and optical absorption", "method": {"name": "r²SCAN by independent particles, moved to HSE06's gap, without excitons, local fields, phonons or spin–orbit coupling", "program": "dft", "known_error": "In our tests on 54 crystals with direct gaps over 1.2 eV, it missed the refractive index measured below the gap by 3% on average, while Abbe numbers were about a quarter too high, and absorption near the edge was often only half the measured."}, "notes": ["If p, d or f levels of Au and Ir form a band edge, spin–orbit coupling mixes them, which can brighten a weak or forbidden transition, though not one that parity forbids, and can shrink the spread between polarisations.", "If this gap lies between the filled and the empty d levels of Ir, excitations within that shell can absorb light far below it.", "The onsets share the error of HSE06's gap. We have no test on such crystals, and in our tests on nine compounds of Pd, Pt or Ir without moments, none an oxide, fluoride or chloride, HSE06 missed the measured gap by 0.3 eV on average, either way.", "Coordinates of k are in the reciprocal axes of the conventional cell.", "The remaining notes are on the crystal's structure and ground state.", "In our tests on compounds of Rh, Ir, Pd, Pt or Au with oxygen or a halogen, the gap in r²SCAN was typically 30 to 50% narrower than HSE06's, which may itself be too wide."], "values": {"refractive_index_at_long_wavelengths": 1.82, "electronic_permittivity": 3.33, "refractive_index_at_589_nm": 1.86, "refractive_index_at_589_nm_by_polarisation": {"at 39° from a": 1.84, "along b": 1.85, "at 48° from c": 1.89}, "birefringence_at_long_wavelengths": 0.04, "birefringence_at_589_nm": 0.05, "abbe_number": 28, "onset_of_direct_absorption_at_1_per_μm_eV": 3.56, "onset_above_band_gap_eV": 0.34, "onset_of_direct_absorption_at_10_per_μm_eV": 4.15, "direct_absorption_at_589_nm_per_μm": 0, "efficiency_of_an_ideal_solar_cell_0.5_μm_thick_by_direct_absorption_percent": 1.1}, "structure": {"cell": {"a": 8.089, "b": 5.212, "c": 8.106, "beta": 98.7}, "sites": [["Au", "2a", 0, 0, 0], ["Ir", "2c", 0, 0, 0.5], ["S", "4i", 0.3318, 0, 0.3065], ["O", "4i", 0.2337, 0, 0.14], ["O", "4i", 0.2393, 0, 0.45], ["O", "8j", 0.0581, 0.2684, 0.6836]], "relaxed_in": "r²SCAN", "starting_structure": "a calculated one from the Alexandria database"}, "ground_state": {"method": "r²SCAN", "program": "dft", "energy_above_hull_meV_per_atom": 68, "magnetic_order": "none"}, "notes_on_the_results": {"notes": ["Every transition is moved up by 1.41 eV, which makes the least direct gap 3.22 eV, as in HSE06. That is also its band gap.", "The transition across r²SCAN's least direct gap, at the zone-boundary point k = (0.5, 0.5, 0), is forbidden or nearly so: its Kane energy 2|p|²/m is under 0.01 eV. No transition at that point up to 3.0 eV higher has a mean Kane energy of 1 eV.", "Direct absorption that is under 1 per μm, but can still matter in a thick piece, begins at the least direct gap of 3.22 eV.", "Some polarisation reaches 1 per μm at 3.42 eV, and at 4.04 eV all of them do, a spread of 0.62 eV. The first polarisation lies at 41° from c and the last at 38° from c, 79° apart. In between, the strongest absorption falls back to 0.93 per μm, at 3.80 eV.", "Up to 10 eV, the mean ε₂, smoothed by 0.1 eV, has peaks of 1.4 at 4.5 eV and 3.6 at 9.3 eV."]}, "run_times": {"this_property": ["HSE06 single point with band energies (12 atoms, 64 k-points, bands at 4 k-points): 16 s on 16 vCPUs (AMD EPYC).", "r²SCAN single point with independent-particle optics (12 atoms, 108 k-points, 90 bands, k·p interpolation between the k-points): 40 s on 4 vCPUs (AMD EPYC).", "r²SCAN single point with independent-particle optics (12 atoms, 108 k-points, 1 k-point for the optics, 23 empty bands): 14 s on 4 vCPUs (AMD EPYC).", "Together these used 7.9 vCPU-minutes."]}}